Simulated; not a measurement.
{"series": "Nb on Zn's site in different crystals, at a charge of +3, as a scatterer of heat", "what_changes": "the host, in order of its own conductivity", "about": "These values are gathered from the members' own records, and the series may have further members that aren't given here. A pair of members is compared in the methods that have both. The methods disagree on it if two put it in opposite orders, each by more than any stated margin, and it's otherwise too close to tell if one is within that margin. Signs are counted likewise. A percentage is null where the mean size is within the margin. Agreement between methods doesn't show that they're right.", "quantities": [{"quantity": "the thermal resistivity that 1e20 defects per cm³ add at 300 K, in m K/kW", "methods_and_checks": ["Each value is from VASP's force constants in that method, our T-matrix for one defect, and phono3py's Boltzmann equation, with our own sum over the three lowest branches. HSE06 and PBEsol take part of their force constants from r²SCAN, so the three aren't independent. Scattering by free carriers is left out, and for dopants that give them the measured added resistivity is typically four times r²SCAN's. For other impurities r²SCAN's is typically off by a factor of 1.6, either way. Both missed our pass mark of 1.5. Defects nearly always lower the conductivity, so the tally of signs says little here."], "members": [{"member": "ordered InGaZnO4", "r²SCAN": 14.9, "HSE06": 14.9, "PBEsol": 14.2}, {"member": "ZnO", "r²SCAN": 24.6, "HSE06": 19.7, "PBEsol": 23.2}], "agreement": {"all methods": {"on_each_member's_sign": {"agree": 2, "disagree": 0}, "on_each_pair's_order": {"agree": 1, "disagree": 0}}, "HSE06 against r²SCAN": {"on_each_member's_sign": {"agree": 2, "disagree": 0}, "on_each_pair's_order": {"agree": 1, "disagree": 0}, "mean_difference": -2.45, "mean_absolute_difference_as_percent_of_the_mean_size": 12.4, "mean_absolute_difference_in_changes_between_members_as_percent_of_their_mean_size": 50.5}, "PBEsol against r²SCAN": {"on_each_member's_sign": {"agree": 2, "disagree": 0}, "on_each_pair's_order": {"agree": 1, "disagree": 0}, "mean_difference": -1.05, "mean_absolute_difference_as_percent_of_the_mean_size": 5.3, "mean_absolute_difference_in_changes_between_members_as_percent_of_their_mean_size": 7.2}}}, {"quantity": "the fall in the conductivity, as a mean over directions, at 300 K with 1e20 defects per cm³, in per cent", "methods_and_checks": ["Each value is from VASP's force constants in that method, our T-matrix for one defect, and phono3py's Boltzmann equation, with our own sum over the three lowest branches. HSE06 and PBEsol take part of their force constants from r²SCAN, so the three aren't independent. Scattering by free carriers is left out, and for dopants that give them the measured added resistivity is typically four times r²SCAN's. For other impurities r²SCAN's is typically off by a factor of 1.6, either way. Both missed our pass mark of 1.5. Defects nearly always lower the conductivity, so the tally of signs says little here."], "members": [{"member": "ordered InGaZnO4", "r²SCAN": 26.9, "HSE06": 27.5, "PBEsol": 24.9}, {"member": "ZnO", "r²SCAN": 52.8, "HSE06": 50.4, "PBEsol": 50.5}], "agreement": {"margin": 1.0, "all methods": {"on_each_member's_sign": {"agree": 2, "disagree": 0}, "on_each_pair's_order": {"agree": 1, "disagree": 0}}, "HSE06 against r²SCAN": {"on_each_member's_sign": {"agree": 2, "disagree": 0}, "on_each_pair's_order": {"agree": 1, "disagree": 0}, "mean_difference": -0.9, "mean_absolute_difference_as_percent_of_the_mean_size": 3.8, "mean_absolute_difference_in_changes_between_members_as_percent_of_their_mean_size": 11.6}, "PBEsol against r²SCAN": {"on_each_member's_sign": {"agree": 2, "disagree": 0}, "on_each_pair's_order": {"agree": 1, "disagree": 0}, "mean_difference": -2.15, "mean_absolute_difference_as_percent_of_the_mean_size": 5.4, "mean_absolute_difference_in_changes_between_members_as_percent_of_their_mean_size": 1.2}}}, {"quantity": "the guest's mean stiffness against being moved alone, as a change in per cent from that of the atom that it replaces", "methods_and_checks": ["Each value is from VASP's force constants in that method, our T-matrix for one defect, and phono3py's Boltzmann equation, with our own sum over the three lowest branches. HSE06 and PBEsol take part of their force constants from r²SCAN, so the three aren't independent. Scattering by free carriers is left out, and for dopants that give them the measured added resistivity is typically four times r²SCAN's. For other impurities r²SCAN's is typically off by a factor of 1.6, either way. Both missed our pass mark of 1.5."], "members": [{"member": "ordered InGaZnO4", "r²SCAN": 289.0, "HSE06": 304.0, "PBEsol": 293.0}, {"member": "ZnO", "r²SCAN": 266.0, "HSE06": 293.0, "PBEsol": 272.0}], "agreement": {"margin": 2.0, "all methods": {"on_each_member's_sign": {"agree": 2, "disagree": 0}, "on_each_pair's_order": {"agree": 1, "disagree": 0}}, "HSE06 against r²SCAN": {"on_each_member's_sign": {"agree": 2, "disagree": 0}, "on_each_pair's_order": {"agree": 1, "disagree": 0}, "mean_difference": 21.0, "mean_absolute_difference_as_percent_of_the_mean_size": 7.6, "mean_absolute_difference_in_changes_between_members_as_percent_of_their_mean_size": 52.2}, "PBEsol against r²SCAN": {"on_each_member's_sign": {"agree": 2, "disagree": 0}, "on_each_pair's_order": {"agree": 1, "disagree": 0}, "mean_difference": 5.0, "mean_absolute_difference_as_percent_of_the_mean_size": 1.8, "mean_absolute_difference_in_changes_between_members_as_percent_of_their_mean_size": 8.7}}}]}